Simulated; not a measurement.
{"formula": "Ba2HfO4", "space_group": "I4/mmm", "property": "band gap", "method": {"name": "HSE06, without phonons or spin–orbit coupling, but for the values that name the coupling", "program": "dft"}, "notes": ["HSE06's band edges were sought on its k-mesh, at points where the ground state's bands lie at or near their edges, and where its own levels pointed to a narrower gap. So a place that symmetry doesn't fix is usually taken from those bands, and is only rough.", "The change that spin–orbit coupling makes to the gap is from HSE06 made self-consistent with it.", "Coordinates of k are in the reciprocal axes of the conventional cell."], "values": {"band_gap_eV": 4.85, "gap_type": "indirect", "valence_top_at": "near k = (0.27, 0, 0)", "conduction_bottom_at": "zone-boundary point k = (0, 0, 1)", "least_direct_gap_eV": 5.05, "least_direct_gap_at": "zone-boundary point k = (0, 0, 1)", "band_gap_with_spin_orbit_eV": 4.85, "least_direct_gap_with_spin_orbit_eV": 4.98}, "structure": {"cell": {"a": 4.167, "c": 13.482}, "sites": [["Ba", "4e", 0, 0, 0.3523], ["Hf", "2a", 0, 0, 0], ["O", "4c", 0, 0.5, 0], ["O", "4e", 0, 0, 0.1561]], "relaxed_in": "r²SCAN", "starting_structure": "a calculated one from the Materials Project"}, "ground_state": {"method": "r²SCAN", "program": "dft", "energy_above_hull_meV_per_atom": 0, "band_gap_eV": 3.84, "band_gap_with_spin_orbit_eV": 3.83, "magnetic_order": "none"}, "notes_on_the_results": {"on_the_method": {"known_error": "In our tests on crystals other than halides to which it gave 4 to 6 eV, HSE06 missed 14 measured band gaps by 0.4 eV on average, nearly always too narrow, and 28 edges of absorption by as much, either way."}}, "run_times": {"this_property": ["HSE06 single point with band energies, 2 runs (7 atoms): 33 s (75 k-points, bands at 6 k-points) and 56 s (32 k-points, bands at 1 k-point) on 16 vCPUs (Intel Xeon).", "HSE06+SOC single point with band energies (7 atoms, 32 k-points, bands at 1 k-point): 65 s on 16 vCPUs (AMD EPYC).", "Together these used 41 vCPU-minutes."]}}